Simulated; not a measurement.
{"material": "amorphous SiO₂/largely crystalline HfO₂ with an oxide layer of 75% Th and 25% Mo", "family": "dipole layers between amorphous silica and largely crystalline hafnia", "design": {"dopant": "Mo", "codopant": "Th", "share": 75}, "added_cations_1e14_per_cm2": {"Mo": 1.81, "Th": 5.44}, "method": "Learned potentials made this structure. NEP89 quenched the two films, and PET-MAD relaxed them, and then, with every mass set to 25 u, melted the middle of the stack at 5000 K, held it at 3200 K for 4.5 ps, cooled it to 1400 K in 9 ps and then to 100 K, and relaxed it. r²SCAN at 500 eV (PAW, Γ point, dipole correction) then relaxed it for up to 12 steps, towards 0.12 eV/Å. Atoms tagged 0 stayed where the potentials put them, and those tagged 2 moved as one body. The undoped stacks' and crystalline oxides' values were calculated beforehand in the DFT code, with the same PAW files. A threshold shift is the vacuum step of a blank, which is the same stack with a layer of HfO₂, less this stack's.", "check_against_measurements": "This method missed its check: for six elements, differences between mean shifts were 0.32 V off, where 0.25 was allowed and predicting no change gives 0.44. That supports a large change's direction, and not its size. The other quantities are unchecked. No measured shift was compared for Mo. No measured shift was compared for Th.", "limits": "There is no silicon channel, gate metal or fixed charge, and the layer was put at the interface by hand. The potentials have no explicit long-range electrostatics. PET-MAD's energies favour large dipoles more than r²SCAN's do, so it probably exaggerates differences between layers. The slab's free faces can set its gap. The melt's height is fixed by an assumed volume for each oxide, which the added thickness mostly repeats.", "note": "This is one small glass. Its step scatters from glass to glass by 0.6 to 1.2 V, depending on the layer, so only the mean of many is a prediction. A state's shares are as the DFT code divides it among the atoms, and another division would give other shares.", "zero_of_the_shifts": "The blank only adds HfO₂ to HfO₂, which should shift nothing, yet its vacuum step lies 0.26 ± 0.05 V from that of the stack with no layer, for an unknown cause. So the zero of these shifts is unsure by about that much, and those from the blank were mostly more negative than the measured ones.", "threshold_shift_of_all_cells_V": {"mean": -0.302, "standard_error": 0.068, "cells": 125, "mean_from_the_stack_with_no_layer": -0.033}, "r2SCAN": {"vacuum_step_hafnia_less_silica_eV": -1.212, "slab_gap_eV": 2.791, "highest_filled_state_shares": {"O": 0.94, "Si": 0.0, "Hf": 0.05, "Mo": 0.0, "Th": 0.0}, "lowest_empty_state_shares": {"O": 0.41, "Si": 0.0, "Hf": 0.02, "Mo": 0.53, "Th": 0.03}, "threshold_shift_V": -0.613, "largest_force_left_eV_per_angstrom": 0.085, "dopants": {"Mo": {"effective_coordination_number": 3.9, "oxygen_bond_angstrom": 1.788, "share_of_its_oxygens_on_Si": 0.12, "share_of_its_oxygens_on_Hf": 0.25}, "Th": {"effective_coordination_number": 6.2, "oxygen_bond_angstrom": 2.36, "share_of_its_oxygens_on_Si": 0.26, "share_of_its_oxygens_on_Hf": 0.52}}, "Si_O_Si_bridges": 44, "oxygens_on_one_Si": 8, "O_O_bonds": 0}, "structure_from_the_learned_potentials": {"cell_angstrom": [10.5, 10.5, 30.0], "elements": "O Si O O O O O O Si Si O O O Si O O O Si O O Si O O O Si Si O Si Si Si Si O O O O O O Si Si O Si O Si O O O O O Si Si O O O Si O O O Si O O Si O Si O O Si Si O O O O O Hf O O O Hf O O O O O O O O O Hf O Hf O O O O O O O Hf O O O O O Hf O Hf O O O Hf O Hf Hf Hf O O O Hf O Hf Hf O O O Hf Hf O Hf O Hf O O Hf O O O Hf O Hf Hf Hf O Hf O O O O O Mo O O O O Mo O O O O O O O Th Th O Th Th O O O Th Th", "tags": "11000011000111110101000110110001100010001001010111000100100101010110100021211122221122221212212211122111121222221212111121122122212211111212211111111111111111111111111111", "positions_angstrom": [[6.874, 9.365, 17.234], [0.836, 1.115, 9.408], [7.84, 9.416, 5.725], [8.157, 5.403, 7.514], [1.144, 0.239, 5.972], [3.814, 4.537, 5.712], [7.687, 9.473, 10.326], [6.565, 1.026, 9.832], [5.002, 1.686, 6.247], [2.759, 5.348, 6.675], [5.724, 2.92, 5.501], [3.756, 1.393, 15.086], [6.394, 9.511, 12.546], [4.949, 9.046, 11.823], [8.439, 4.752, 12.751], [6.669, 6.699, 13.473], [7.448, 3.324, 9.023], [9.478, 5.184, 11.551], [1.737, 1.59, 8.094], [4.481, 7.599, 12.217], [8.158, 5.497, 5.887], [0.932, 2.723, 5.774], [3.029, 6.828, 6.093], [9.064, 4.985, 9.989], [10.208, 8.16, 11.664], [9.995, 9.21, 8.777], [9.993, 8.396, 10.116], [1.326, 3.239, 11.599], [6.322, 9.556, 6.291], [4.019, 7.942, 6.709], [8.679, 4.283, 8.564], [4.878, 5.51, 10.148], [9.689, 6.713, 11.973], [1.177, 5.092, 6.574], [6.14, 9.698, 7.909], [0.122, 8.522, 5.729], [0.409, 4.542, 11.739], [4.744, 5.787, 8.571], [5.435, 4.437, 5.956], [9.903, 0.354, 8.827], [7.873, 5.734, 13.951], [5.652, 0.36, 5.631], [0.051, 3.935, 6.352], [9.035, 2.672, 15.724], [9.838, 3.474, 7.746], [5.074, 3.006, 10.21], [8.956, 8.503, 7.765], [1.63, 0.12, 10.526], [1.994, 9.896, 11.949], [6.124, 2.409, 9.162], [4.578, 7.365, 8.146], [5.369, 8.294, 5.877], [9.338, 4.465, 5.398], [7.854, 9.994, 11.886], [8.583, 6.984, 5.486], [2.973, 9.179, 6.618], [0.565, 2.364, 10.401], [1.333, 9.26, 6.575], [5.412, 1.902, 7.792], [5.094, 9.345, 10.244], [9.041, 8.372, 6.143], [8.276, 0.928, 12.453], [1.845, 1.586, 6.474], [9.171, 9.143, 12.49], [5.596, 4.886, 7.518], [4.328, 4.186, 11.023], [6.371, 9.979, 9.477], [3.397, 1.702, 6.064], [1.287, 8.42, 11.923], [3.217, 5.222, 8.258], [0.969, 8.95, 8.132], [6.674, 5.241, 5.257], [6.456, 7.763, 24.316], [3.621, 9.951, 12.324], [10.412, 6.025, 24.69], [6.357, 2.343, 16.402], [7.802, 9.691, 18.949], [10.104, 4.194, 19.461], [2.354, 9.521, 24.737], [5.159, 9.512, 24.686], [2.673, 4.266, 22.913], [10.453, 4.276, 22.727], [3.828, 8.929, 20.987], [1.27, 2.413, 20.974], [2.355, 6.015, 24.731], [7.929, 0.766, 22.926], [6.455, 0.764, 24.313], [7.601, 9.517, 24.743], [0.967, 4.464, 20.762], [10.46, 0.768, 22.73], [9.465, 9.626, 21.091], [10.405, 2.528, 24.681], [2.678, 0.766, 22.922], [9.387, 0.364, 18.721], [5.21, 7.758, 22.728], [7.931, 7.771, 22.932], [2.809, 7.654, 19.792], [8.738, 6.732, 14.862], [1.105, 8.669, 19.342], [5.202, 4.262, 22.72], [2.349, 2.52, 24.732], [9.273, 10.008, 15.451], [5.735, 1.12, 20.573], [6.573, 9.525, 20.605], [2.747, 2.134, 19.49], [10.461, 7.782, 22.737], [8.794, 7.938, 19.05], [7.925, 4.272, 22.92], [3.793, 6.015, 23.203], [7.596, 2.517, 24.732], [9.043, 6.021, 23.216], [1.205, 4.269, 24.31], [4.901, 4.419, 20.435], [5.208, 0.759, 22.725], [3.242, 2.377, 17.53], [5.158, 6.008, 24.682], [5.705, 7.659, 20.748], [1.816, 5.676, 14.393], [10.132, 7.744, 20.493], [4.661, 6.186, 17.443], [5.154, 2.516, 24.679], [2.758, 4.189, 19.798], [4.67, 4.452, 12.56], [1.211, 7.771, 24.32], [1.206, 0.77, 24.315], [9.005, 2.472, 21.064], [3.794, 9.516, 23.209], [7.601, 6.014, 24.741], [9.038, 2.521, 23.207], [4.837, 7.615, 18.949], [10.411, 9.529, 24.701], [3.789, 2.516, 23.202], [7.922, 4.137, 18.025], [3.102, 7.844, 14.914], [6.657, 0.942, 18.821], [3.266, 9.817, 14.751], [9.211, 5.944, 21.125], [6.451, 4.265, 24.308], [10.308, 1.01, 20.526], [9.047, 9.521, 23.221], [2.679, 7.768, 22.925], [8.211, 4.298, 20.184], [5.789, 6.91, 15.995], [6.602, 5.788, 20.542], [1.276, 0.847, 19.046], [5.222, 9.708, 15.13], [0.637, 7.712, 16.284], [7.659, 3.489, 16.392], [1.348, 6.487, 20.622], [6.523, 3.065, 20.487], [4.03, 6.218, 21.063], [2.756, 3.734, 11.011], [1.716, 6.319, 16.061], [0.983, 4.882, 16.735], [1.495, 10.392, 13.431], [4.195, 0.673, 19.358], [0.883, 1.326, 15.838], [4.144, 2.484, 21.074], [1.27, 2.545, 13.076], [7.194, 4.629, 15.044], [4.956, 0.585, 17.15], [7.285, 8.49, 15.209], [2.813, 9.94, 16.707], [2.401, 2.999, 15.544], [4.43, 6.216, 13.935], [3.643, 5.12, 15.99], [5.175, 4.644, 18.495], [2.745, 6.848, 17.761], [0.58, 9.972, 17.31], [9.984, 1.023, 14.038]]}, "structure_after_r2SCAN": {"cell_angstrom": [10.5, 10.5, 30.0], "elements": "O Si O O O O O O Si Si O O O Si O O O Si O O Si O O O Si Si O Si Si Si Si O O O O O O Si Si O Si O Si O O O O O Si Si O O O Si O O O Si O O Si O Si O O Si Si O O O O O Hf O O O Hf O O O O O O O O O Hf O Hf O O O O O O O Hf O O O O O Hf O Hf O O O Hf O Hf Hf Hf O O O Hf O Hf Hf O O O Hf Hf O Hf O Hf O O Hf O O O Hf O Hf Hf Hf O Hf O O O O O Mo O O O O Mo O O O O O O O Th Th O Th Th O O O Th Th", "tags": "11000011000111110101000110110001100010001001010111000100100101010110100021211122221122221212212211122111121222221212111121122122212211111212211111111111111111111111111111", "positions_angstrom": [[6.839, 9.399, 16.984], [0.812, 1.124, 9.376], [7.84, 9.416, 5.725], [8.157, 5.403, 7.514], [1.144, 0.239, 5.972], [3.814, 4.537, 5.712], [7.694, 9.366, 10.265], [6.759, 1.006, 9.74], [5.002, 1.686, 6.247], [2.759, 5.348, 6.675], [5.724, 2.92, 5.501], [3.739, 1.298, 14.825], [6.398, 9.48, 12.457], [4.95, 9.071, 11.716], [8.54, 4.658, 12.647], [6.75, 6.678, 13.126], [7.448, 3.324, 9.023], [9.552, 5.194, 11.48], [1.737, 1.59, 8.094], [4.469, 7.603, 11.969], [8.158, 5.497, 5.887], [0.932, 2.723, 5.774], [3.029, 6.828, 6.093], [9.086, 5.028, 9.94], [10.229, 8.141, 11.636], [9.995, 9.21, 8.777], [10.003, 8.358, 10.088], [1.334, 3.262, 11.456], [6.322, 9.556, 6.291], [4.019, 7.942, 6.709], [8.679, 4.283, 8.564], [4.906, 5.399, 10.122], [9.692, 6.708, 11.976], [1.177, 5.092, 6.574], [6.14, 9.698, 7.909], [0.122, 8.522, 5.729], [0.531, 4.637, 11.565], [4.744, 5.787, 8.571], [5.435, 4.437, 5.956], [9.903, 0.354, 8.827], [7.859, 5.692, 13.748], [5.652, 0.36, 5.631], [0.051, 3.935, 6.352], [8.99, 2.779, 15.389], [9.838, 3.474, 7.746], [5.12, 2.861, 10.232], [8.956, 8.503, 7.765], [1.622, 0.13, 10.455], [1.99, 9.883, 11.851], [6.172, 2.364, 9.145], [4.578, 7.365, 8.146], [5.369, 8.294, 5.877], [9.338, 4.465, 5.398], [7.857, 9.953, 11.797], [8.583, 6.984, 5.486], [2.973, 9.179, 6.618], [0.482, 2.368, 10.35], [1.333, 9.26, 6.575], [5.412, 1.902, 7.792], [5.075, 9.485, 10.171], [9.041, 8.372, 6.143], [8.238, 0.916, 12.287], [1.845, 1.586, 6.474], [9.184, 9.143, 12.429], [5.596, 4.886, 7.518], [4.322, 4.057, 10.943], [6.421, 9.98, 9.442], [3.397, 1.702, 6.064], [1.314, 8.395, 11.846], [3.217, 5.222, 8.258], [0.969, 8.95, 8.132], [6.674, 5.241, 5.257], [6.34, 7.821, 23.898], [3.612, 9.945, 12.226], [10.296, 6.083, 24.271], [6.321, 2.276, 16.03], [7.803, 9.774, 18.68], [10.019, 4.24, 19.069], [2.238, 9.579, 24.318], [5.043, 9.57, 24.267], [2.556, 4.324, 22.494], [10.337, 4.334, 22.308], [3.72, 8.97, 20.579], [1.198, 2.478, 20.6], [2.239, 6.073, 24.312], [7.812, 0.824, 22.507], [6.338, 0.822, 23.894], [7.484, 9.575, 24.324], [0.9, 4.504, 20.356], [10.343, 0.826, 22.311], [9.33, 9.681, 20.652], [10.288, 2.586, 24.262], [2.562, 0.824, 22.503], [9.348, 0.472, 18.339], [5.093, 7.816, 22.309], [7.815, 7.829, 22.513], [2.727, 7.672, 19.383], [8.673, 6.613, 14.767], [1.028, 8.697, 18.97], [5.086, 4.32, 22.301], [2.232, 2.578, 24.313], [9.24, 10.046, 15.23], [5.689, 1.194, 20.229], [6.495, 9.57, 20.266], [2.7, 2.161, 19.116], [10.345, 7.84, 22.318], [8.766, 8.002, 18.606], [7.809, 4.33, 22.501], [3.677, 6.073, 22.784], [7.48, 2.575, 24.313], [8.927, 6.079, 22.797], [1.089, 4.327, 23.891], [4.814, 4.479, 20.035], [5.092, 0.817, 22.306], [3.265, 2.388, 17.197], [5.042, 6.066, 24.263], [5.608, 7.725, 20.343], [1.886, 5.76, 13.952], [10.054, 7.778, 20.088], [4.597, 6.234, 17.076], [5.037, 2.574, 24.26], [2.681, 4.227, 19.385], [4.555, 4.272, 12.506], [1.094, 7.829, 23.901], [1.089, 0.828, 23.896], [8.912, 2.522, 20.661], [3.678, 9.574, 22.79], [7.484, 6.072, 24.322], [8.922, 2.579, 22.788], [4.76, 7.683, 18.542], [10.294, 9.587, 24.282], [3.673, 2.574, 22.783], [7.8, 4.183, 17.659], [3.172, 7.768, 14.764], [6.652, 1.006, 18.511], [3.26, 9.773, 14.545], [9.099, 6.016, 20.712], [6.334, 4.323, 23.889], [10.248, 1.091, 20.13], [8.931, 9.579, 22.802], [2.563, 7.826, 22.506], [8.118, 4.363, 19.779], [5.812, 6.91, 15.679], [6.502, 5.862, 20.152], [1.256, 0.843, 18.729], [5.208, 9.632, 14.911], [0.608, 7.729, 15.829], [7.548, 3.495, 16.047], [1.255, 6.526, 20.245], [6.441, 3.145, 20.114], [3.927, 6.271, 20.652], [2.76, 3.622, 10.79], [1.714, 6.365, 15.626], [1.057, 4.852, 16.264], [1.467, 10.399, 13.298], [4.166, 0.713, 19.039], [0.849, 1.364, 15.58], [4.067, 2.552, 20.69], [1.282, 2.597, 12.937], [6.986, 4.607, 14.712], [4.946, 0.552, 16.872], [7.318, 8.48, 15.004], [2.792, 9.905, 16.485], [2.444, 3.018, 15.215], [4.502, 6.194, 13.669], [3.683, 5.086, 15.615], [5.122, 4.7, 18.109], [2.657, 6.822, 17.4], [0.537, 9.989, 16.991], [9.953, 1.101, 13.844]]}, "run_times": ["melt and quench of 2 cells with the learned potential PET-MAD, 64 runs (170 atoms): 2,316 to 6,025 s each on 4 vCPUs (AMD EPYC, Intel Xeon).", "r²SCAN relaxation, 127 runs (170 atoms): 137 to 1,621 s each on 16 vCPUs (AMD EPYC, Intel Xeon).", "HSE06 single point, 4 runs (170 atoms): 528 to 2,302 s each on 16 vCPUs (AMD EPYC, Intel Xeon)."]}